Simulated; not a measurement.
{"formula": "Li2CeN2", "space_group": "P-3m1", "property": "phonon spectrum", "method": {"name": "harmonic phonons by finite displacements in r²SCAN", "program": "The DFT code for the forces and phonopy 4.13 for the interpolation, with our own scripts for the force constants and sums", "known_error": "In our tests of r²SCAN on insulators without moments, the highest optical frequency at Γ, without any longitudinal shift, was typically 1.3% from the measured one (91 crystals) and the entropy at 298 K 1.2% (62), with nine in ten within about 6 and 4%, but one soft polar mode was 30% too low."}, "notes": ["The force constants are from frozen waves at 13 distinct wavevectors, on a superlattice that is at least 14 Å across.", "The LO–TO splitting is from Born charges and ε∞ found by perturbation theory with r²SCAN.", "The optical frequencies at Γ are without the shift of the longitudinal modes.", "The sums over the modes are given whether or not the crystal survives to each temperature, and leave out anharmonicity and thermal expansion.", "An instability between the calculated wavevectors could be missed, as could a weak one to a uniform strain.", "The Debye temperature is that of a Debye spectrum with the same mean frequency, and can lie far from the usual one, which rests on the sound waves.", "The dispersion's lines are in the reciprocal axes of the conventional cell, and run from Γ up to the wave that doubles the primitive cell. A point with * is interpolated, which is least sure for the lowest branches, and can make a real mode imaginary. At ζ = 0 the longitudinal modes have their shift for that direction.", "The remaining notes are on the crystal's structure and ground state.", "The gap in r²SCAN is typically 20 to 30% too narrow, by our tests."], "structure": {"cell": {"a": 3.575, "c": 5.44}, "sites": [["Li", "2d", "1/3", "2/3", 0.396], ["Ce", "1a", 0, 0, 0], ["N", "2d", "1/3", "2/3", 0.7726]], "relaxed_in": "r²SCAN", "starting_structure": "a calculated one from the Materials Project"}, "values": {"has_imaginary_modes": false, "highest_frequency_cm-1": 647, "optical_frequencies_at_gamma_cm-1": [221, 221, 280, 280, 324, 324, 370, 431, 431, 482, 496, 539], "highest_longitudinal_frequency_at_gamma_cm-1": 638, "frequencies_at_zone_boundary_cm-1": {"A": [73, 73, 130, 218, 218, 264, 264, 331, 331, 360, 432, 432, 505, 540, 647], "M": [97, 138, 198, 234, 274, 274, 280, 282, 355, 439, 461, 474, 505, 514, 566], "L": [99, 125, 218, 234, 244, 267, 272, 281, 337, 436, 473, 488, 499, 538, 551]}, "dispersion_cm-1": {"(ζ, 0, 0)": {"ζ = 0": [0, 0, 0, 221, 257, 280, 280, 324, 370, 431, 431, 482, 496, 539, 560], "ζ = 1/8*": [46, 54, 93, 223, 249, 275, 287, 319, 359, 431, 438, 490, 498, 530, 562], "ζ = 1/4": [82, 98, 167, 225, 243, 279, 287, 300, 347, 433, 455, 495, 502, 513, 565], "ζ = 3/8*": [98, 127, 196, 231, 261, 272, 280, 289, 350, 437, 469, 474, 506, 512, 566], "ζ = 1/2": [97, 138, 198, 234, 274, 274, 280, 282, 355, 439, 461, 474, 505, 514, 566]}, "(ζ, ζ, 0)": {"ζ = 0": [0, 0, 0, 221, 257, 280, 280, 324, 370, 431, 431, 482, 496, 539, 560], "ζ = 1/6*": [81, 121, 179, 235, 243, 272, 282, 296, 365, 441, 444, 490, 508, 510, 562], "ζ = 1/4": [73, 158, 197, 234, 257, 259, 300, 321, 357, 444, 453, 468, 510, 513, 560], "ζ = 1/3*": [46, 186, 186, 230, 259, 259, 323, 342, 342, 435, 462, 462, 512, 512, 559], "ζ = 1/2": [97, 138, 198, 234, 274, 274, 280, 282, 355, 439, 461, 474, 505, 514, 566]}, "(0, 0, ζ)": {"ζ = 0": [0, 0, 0, 221, 221, 280, 280, 324, 324, 412, 431, 431, 496, 539, 638], "ζ = 1/8*": [27, 27, 46, 220, 220, 277, 277, 325, 325, 404, 431, 431, 499, 538, 639], "ζ = 1/4": [51, 51, 87, 219, 219, 272, 272, 328, 328, 386, 431, 431, 503, 538, 643], "ζ = 3/8*": [67, 67, 118, 218, 218, 267, 267, 330, 330, 368, 431, 431, 505, 539, 646], "ζ = 1/2": [73, 73, 130, 218, 218, 264, 264, 331, 331, 360, 432, 432, 505, 540, 647]}}, "density_of_states": {"bin_width_cm-1": 40, "percent_of_modes": [0, 2, 8, 4, 5, 8, 14, 12, 7, 1, 5, 13, 11, 6, 4, 1, 0]}, "mean_frequency_cm-1": 336, "mean_frequency_by_element_cm-1": {"Li": 392, "Ce": 155, "N": 370}, "debye_temperature_of_the_mean_frequency_K": 644, "widest_gap_cm-1": 0, "zero_point_energy_meV_per_atom": 62.4, "vibrational_free_energy_meV_per_atom": {"50 K": 62, "100 K": 61, "200 K": 53, "298 K": 37, "600 K": -48, "1000 K": -218}, "vibrational_entropy_J_per_K_mol_atoms": {"50 K": 1.0, "100 K": 4.0, "200 K": 11.8, "298 K": 18.9, "600 K": 34.3, "1000 K": 46.5}, "isochoric_heat_capacity_J_per_K_mol_atoms": {"50 K": 2.2, "100 K": 7.2, "200 K": 15.6, "298 K": 19.7, "600 K": 23.4, "1000 K": 24.4}, "isochoric_specific_heat_at_298_K_J_per_g_K": 0.542, "mean_on_site_force_constant_N_per_m": {"Li": 70, "Ce": 260, "N": 123}, "rms_displacement_along_one_axis_at_298_K_Å": {"Li": 0.118, "Ce": 0.065, "N": 0.082}, "rms_displacement_along_one_axis_at_0_K_Å": {"Li": 0.085, "Ce": 0.031, "N": 0.061}, "rms_displacement_by_axis_at_298_K_Å": {"Li": {"c": 0.096, "perpendicular to c": 0.128}, "Ce": {"c": 0.079, "perpendicular to c": 0.057}, "N": {"c": 0.077, "perpendicular to c": 0.085}}}, "ground_state": {"method": "r²SCAN", "program": "dft", "energy_above_hull_meV_per_atom": 0, "magnetic_order": "none"}, "notes_on_the_results": {"notes": ["The zone's boundary is listed only where a wave doubles the cell. The softest mode there has 91% of its kinetic energy on Ce, and moves the atoms mostly perpendicular to c. Ce moves furthest.", "The spectrum has no gap wider than 6 cm⁻¹."]}, "run_times": {"this_property": ["r²SCAN single point, 7 runs (5 atoms, 576 k-points): 7 to 18 s each on 4 vCPUs (AMD EPYC), summing to 1.7 min.", "r²SCAN single point, 59 runs: from 7 s (10 atoms, 288 k-points) to 20 s (20 atoms, 144 k-points) on 16 vCPUs (AMD EPYC), summing to 14 min.", "r²SCAN DFPT permittivity and Born charges with their ground state (5 atoms, 288 k-points, 288-point k-mesh for the field's response in a reduced basis, 1,120-point k-mesh for the sum of the electric susceptibility): 43 s on 4 vCPUs (Intel Xeon 6975P-C).", "phonopy, phonon spectrum and thermal properties from given force constants (5 atoms): 2 s on 4 vCPUs (AMD EPYC).", "phonopy, phonon density of states from given force constants (5 atoms): 2 s on 4 vCPUs (AMD EPYC).", "phonopy, phonon dispersion from given force constants (5 atoms): 2 s on 4 vCPUs (AMD EPYC).", "Together these used 3.9 vCPU-hours."]}}